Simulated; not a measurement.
{"formula": "CaAl2SiO4(OH)4", "space_group": "I4_1/a", "property": "refractive index and optical absorption", "method": {"name": "r²SCAN by independent particles, moved to HSE06's gap, without excitons, local fields, phonons or spin–orbit coupling", "program": "dft", "known_error": "In our tests on 54 crystals with direct gaps over 1.2 eV, it missed the refractive index measured below the gap by 3% on average, while Abbe numbers were about a quarter too high, and absorption near the edge was often only half the measured."}, "notes": ["The onsets share the error of HSE06's gap. In our tests on 19 crystals other than halides to which it gave over 6 eV, HSE06 missed the measured gap, mostly an edge of absorption, by 0.65 eV on average, and was usually too narrow.", "The remaining notes are on the crystal's structure and ground state.", "The gap in r²SCAN is typically 20 to 30% too narrow, by our tests."], "values": {"refractive_index_at_long_wavelengths": 1.63, "electronic_permittivity": 2.65, "refractive_index_at_589_nm": 1.64, "refractive_index_at_589_nm_by_polarisation": {"across c": 1.65, "along c": 1.62}, "birefringence_at_long_wavelengths": 0.022, "birefringence_at_589_nm": 0.022, "abbe_number": 79, "onset_of_direct_absorption_at_1_per_μm_eV": 7.22, "onset_above_band_gap_eV": 0.52, "onset_of_direct_absorption_at_10_per_μm_eV": 7.79, "direct_absorption_at_589_nm_per_μm": 0, "efficiency_of_an_ideal_solar_cell_0.5_μm_thick_by_direct_absorption_percent": 0.0}, "structure": {"origin_choice": 2, "cell": {"a": 4.941, "c": 23.204}, "sites": [["Ca", "4a", 0, 0.25, 0.125], ["Al", "8e", 0, 0.25, 0.2846], ["H", "16f", 0.1175, 0.0635, 0.4665], ["Si", "4b", 0, 0.25, 0.625], ["O", "16f", 0.1312, 0.4951, 0.6634], ["O", "16f", 0.1704, 0.061, 0.22]], "relaxed_in": "r²SCAN", "starting_structure": "a measured one from the Crystallography Open Database"}, "ground_state": {"method": "r²SCAN", "program": "dft", "energy_above_hull_meV_per_atom": 4, "magnetic_order": "none"}, "notes_on_the_results": {"notes": ["Every transition is moved up by 1.14 eV, which makes the least direct gap 6.74 eV, as in HSE06. The band gap in HSE06 is 6.70 eV, and without phonons nothing is absorbed between the two.", "The transition across r²SCAN's least direct gap, at Γ, is weak: its Kane energy 2|p|²/m is 0.28 eV, as a mean over polarisations (0.42 across c and 0.00 along c). That is summed over the 4 transitions within about 0.03 eV of the lowest. The first transition at that point whose mean Kane energy is 1 eV or more lies 0.48 eV higher.", "Direct absorption that is under 1 per μm, but can still matter in a thick piece, begins at the least direct gap of 6.74 eV.", "The polarisations' onsets lie close together: their spread, from where one reaches 1 per μm to where all do, is 0.03 eV.", "Up to 14 eV, the mean ε₂, smoothed, has a peak of 2.9 at 11.9 eV."]}, "run_times": {"this_property": ["HSE06 single point with band energies (32 atoms, 25 k-points, bands at 5 k-points): 27 s on 16 vCPUs (AMD EPYC).", "r²SCAN single point with independent-particle optics, 2 runs (32 atoms, 64 k-points): 22 s (1 k-point for the optics, 64 empty bands) and 4.0 min (87 empty bands) on 4 vCPUs (AMD EPYC).", "Together these used 24 vCPU-minutes."]}}